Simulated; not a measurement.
{"formula": "Y10RuZn3", "space_group": "P6_3/mmc", "property": "relaxed structure and formation energy", "method": {"name": "r²SCAN", "program": "dft", "known_error": "On alloys and other crystals with few anions or none in our tests, it missed measured formation enthalpies by 0.05 eV per atom and volumes by 1.5% on average. Its competing phases and elements may have used any of our builds. Put on one zero, their energies agreed within 0.13 meV per atom in nine of ten, but about one magnetic run in fifty ended in another state."}, "notes": ["A learned potential took the relaxation's first steps, and DFT finished it. No distortion of lower symmetry was looked for, except any that an order of spins or orbitals brings, so the crystal may be unstable against one.", "The hull is built from a list of measured and predicted phases of these elements, in the same method. Most of those were relaxed by a learned potential and then loosely by DFT, which in a few left the potential's cell as it was.", "In our tests the cohesive energies of 22 transition metals missed by 0.4 eV per atom on average, and a compound carries its elements' errors in proportion.", "The states at the Fermi level are averaged over about 0.1 eV.", "A label such as Y1 counts that element's sites, in the structure's order.", "The formation energy is relative to hcp Y (ferromagnetic in r²SCAN, unlike the real metal; the moments lower that metal by about 40 meV per Y atom), hcp Ru and hcp Zn.", "Our list of phases has no other structure of this formula, so none was compared."], "caution": "Some of these results are doubtful; see the notes after them.", "values": {"formation_energy_eV_per_atom": -0.246, "energy_above_hull_meV_per_atom": 14, "cohesive_energy_eV_per_atom": 3.95, "band_gap_eV": 0.0, "states_at_fermi_level_per_eV_per_atom": 0.78, "unenhanced_sommerfeld_coefficient_mJ_per_K2_per_mol_of_atoms": 1.85, "density_g_per_cm3": 5.24, "volume_Å3_per_atom": 26.83, "magnetic_order": "ferromagnetic", "kind_of_order_is_decided_in_this_method": false, "net_moment_μB_per_formula_unit": 1.14, "dimensions_of_bonding": 3, "is_polar": false, "nearest_neighbours_Å": {"Y–Ru": 2.75, "Y–Zn": 3.06}, "neighbours": {"Y1": "6 Zn at 3.06 Å and 6 Y at 3.48 Å [icosahedron]", "Y2": "2 Zn at 3.12 Å (170° apart), 1 Ru at 3.45 Å and 10 Y (4 at 3.51, 2 at 3.57 and 4 at 3.62 Å)", "Y3": "1 Ru at 2.75 Å, 3 Zn (1 at 3.33 and 2 at 3.48 Å) and 10 Y at 3.48 to 3.62 Å", "Ru": "9 Y (6 at 2.75 and 3 at 3.45 Å)", "Zn": "10 Y at 3.06 to 3.48 Å and 2 Zn at 3.30 Å [icosahedron]"}, "lowest_mixture_of_other_formulas": [{"formula": "Y2Zn", "space_group": "Pnma", "share_of_atoms": 0.643, "formation_energy_eV_per_atom": -0.273, "structure_is_from": "OQMD"}, {"formula": "Y3Ru", "space_group": "Pnma", "share_of_atoms": 0.286, "formation_energy_eV_per_atom": -0.293, "structure_is_from": "the Materials Project"}, {"formula": "Y", "share_of_atoms": 0.071}], "energy_above_that_mixture_meV_per_atom": 14}, "structure": {"cell": {"a": 9.533, "c": 9.546}, "sites": [["Y", "2a", 0, 0, 0], ["Y", "6h", 0.542, 0.084, 0.25], ["Y", "12k", 0.2077, 0.4154, 0.0608], ["Ru", "2c", "1/3", "2/3", 0.25], ["Zn", "6h", 0.8845, 0.769, 0.25]], "relaxed_in": "r²SCAN", "before_relaxation": {"source": "a guess, made by putting other elements into another crystal's structure, and relaxing or resizing it with learned potentials", "space_group": "P6_3/mmc", "cell": {"a": 9.466, "c": 9.688}, "sites": [["Y", "2a", 0, 0, 0], ["Y", "6h", 0.5413, 0.0826, 0.25], ["Y", "12k", 0.2079, 0.4158, 0.06], ["Ru", "2c", "1/3", "2/3", 0.25], ["Zn", "6h", 0.8862, 0.7724, 0.25]]}}, "notes_on_the_results": {"notes": ["The relaxed crystal is itself among the listed phases, one built by analogy with a form of Y₁₀RuCd₃.", "The magnetic order is undecided, since the lowest states are too close to rank with confidence. DFT often gives a metal weak moments that the real one lacks, so this one's may not be real."]}, "run_times": {"relaxation_and_ground_state": ["The learned potential PET-MAD, first guess at the structure, which DFT may not use (28 atoms): 12 s on 4 vCPUs (Intel Xeon).", "r²SCAN single point, 2 runs (28 atoms): 50 s (4×4×4 k-mesh, light settings) and 2.1 min (3×3×3 k-mesh, spin-polarised) on 4 vCPUs (Intel Xeon).", "r²SCAN single point, 8 runs: from 13 s (28 atoms, 4×4×4 k-mesh, spin-polarised, light settings) to 5.8 min (56 atoms, 32 k-points, spin-polarised, light settings) on 16 vCPUs, summing to 14 min.", "r²SCAN relaxation (28 atoms, 4×4×4 k-mesh, spin-polarised, 6 steps): 54 s on 16 vCPUs (AMD EPYC).", "r²SCAN single point with band energies (28 atoms, 162 k-points, bands at 56 k-points, spin-polarised): 4.2 min on 16 vCPUs (Intel Xeon).", "Together these used 5.3 vCPU-hours."]}}